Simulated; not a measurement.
{"subject": "Diffusion of Ag in place of Si, with one Si vacancy, along the (011) twin boundary of NiSi (MnP type)", "series": ["Vacancies, alone or with a guest, diffusing along the (011) twin boundary of NiSi (MnP type), in which the moving element changes", "Diffusion of Ag in place of Si, with one Si vacancy, along grain boundaries of NiSi (MnP type), in which the boundary changes"], "method": "Plane-wave PAW r²SCAN, at a cutoff of 480 eV, with no spin–orbit coupling, zero-point energy, tunnelling or entropy. The periodic cell has 160 sites and one defect, 8.3 Å from its images. Its size is fixed, as are the atoms at its second boundary, 14.4 Å away. The perfect crystal's cell has 96 sites, and meshes that are about as dense. A learned potential proposed the defect's forms and the hops between them, some of several atoms at once, within about 4.5 Å of the boundary. An optimiser of ours then relaxed on r²SCAN's forces the forms that might be lowest, and the forms and saddles of the lowest routes, aiming at 0.03 eV/Å, on 6 k-points and with a Gaussian smearing of 0.25 eV. Those runs had no spin. It passed by those of the host's hops that the potential, corrected by the case's DFT results, put about 0.3 eV or more under their route's top. Hops in which atoms pass from site to site in a ring round the cell, or that take an antisite about half its width from the rest of the defect, were left out. Each relaxed hop was traced from end to end, in steps that move no atom by more than about 1 Å, so a short one may have no points but its ends and its top. No frequencies were calculated. Each energy is a single point on 31 k-points, with a search for lower electronic states, extrapolated from a smearing of 0.15 eV. There the program solves a few k-points and interpolates to the rest, and the search's trials take a coarser mesh. The other methods are such single points on r²SCAN's deciding structures, on 31 k-points, scaled to their own volume of NiSi: PBEsol (360 eV, lengths × 0.9978) and RPBE (360 eV, lengths × 1.0162). Lengths, charges and moments are r²SCAN's. A route is a chain of hops that carries Ag on without end, at least partly along the named direction, and its migration barrier is its highest point over that defect's lowest form. A guest and its vacancy or extra atom travel together, within about half the cell's width, so routes on which they part are left out. Of the host's atoms only Si was sent from site to site, so forms and routes with antisites weren't sought, though any that turned up count. They could raise or lower the barrier. Each migration barrier counts from the lowest state in its own cell, so where the boundary binds the mover it can have a higher one than the crystal and still carry more.", "known_errors": "In random cases without a gap, a second search, twice as hard and on another potential, changed the easiest direction's value by 0.03 eV on average (2% of the mean value), and by over 0.1 eV in 4 of 32, and the other direction's by 0.02 eV on average (1% of the mean value), and by over 0.1 eV in 3 of 32. In tests, mostly of metals' grain boundaries, a new search in a cell of about twice the area changed the easiest direction's value by 0.15 eV on average (8% of the mean value), and by over 0.1 eV in 7 of 12, and the other direction's by 0.13 eV on average (6% of the mean value), and by over 0.1 eV in 3 of 11. One ordered boundary or interface at 0 K isn't a real one, which is more disordered and has many routes. ", "lab_check": "Too few measurements could be compared to pass or fail our migration barriers in conducting compounds. The mean error of r²SCAN was 1.56 eV for 3 loosely measured activation energies of guests in films of TiN (205% of their size, with all of ours too high). Such measurements disagree widely, and a film may have open gaps between its grains.", "clean_boundary": {"method": "r²SCAN", "crystal": "MnP type", "disorientation_deg": 62.13, "energy_J_m2": 0.279, "excess_volume_A": 0.04, "work_of_separation_J_m2": 3.16, "roomiest_hole_radius_A": 1.95, "roomiest_hole_radius_in_the_bulk_A": 1.93, "repeat_in_coincidence_cells": 1, "found_by": "A search of 854 trials on interatomic potentials, ranked by the learned PET-MAD, varied the grains' slide, the boundary's number of atoms and its repeat, at the crystal's composition. r²SCAN relaxed the lowest candidates, and this is the lowest of those that ended soundly, or the simplest that ties with it."}, "in_the_perfect_crystal": [{"defect": "Ag in place of Si, with one Si vacancy", "searched": {"PET-MAD": {"starts": 53, "forms": 41, "paths": 292}, "r²SCAN": {"forms": 17, "paths": 5, "further_tops_looked_at": 3}}, "forms": [{"form": "A", "Ag": {"neighbours_A": {"Ni": [2.52, 2.52, 2.54, 2.56, 2.58, 2.62], "Si": [2.64, 2.7, 2.96, 2.98, 3.06]}, "next_atom_beyond_those_A": 3.18, "Voronoi_volume_A3": 14.2, "from_the_nearest_Si_site_A": 0.24, "Bader_charge_e": -0.06}, "emptiest_Si_site_before_it_was_emptied": {"neighbours_A": {"Ni": [2.26, 2.31, 2.31, 2.36, 2.39, 2.39], "Si": [2.65, 2.65]}, "next_atom_beyond_those_A": 3.16, "Voronoi_volume_A3": 12.3}, "nearest_atom_to_that_site_now_A": 1.93, "Ag_to_that_A": 4.44, "over_the_lowest_form_eV": {"r²SCAN": 0.0}}, {"form": "B", "Ag": {"neighbours_A": {"Ni": [2.49, 2.5, 2.5, 2.52, 2.52, 2.59], "Si": [2.67, 2.67]}, "next_atom_beyond_those_A": 2.96, "Voronoi_volume_A3": 14.1, "from_the_nearest_Si_site_A": 0.14, "Bader_charge_e": -0.08}, "emptiest_Si_site_before_it_was_emptied": {"neighbours_A": {"Ni": [2.26, 2.31, 2.31, 2.36, 2.39, 2.39], "Si": [2.65, 2.65]}, "next_atom_beyond_those_A": 3.16, "Voronoi_volume_A3": 12.3}, "nearest_atom_to_that_site_now_A": 2.25, "Ag_to_that_A": 7.29, "over_the_lowest_form_eV": {"r²SCAN": 0.04}}, {"form": "C", "Ag": {"neighbours_A": {"Ni": [2.5, 2.5, 2.51, 2.51, 2.53, 2.6], "Si": [2.65, 2.66]}, "next_atom_beyond_those_A": 2.99, "Voronoi_volume_A3": 14.1, "from_the_nearest_Si_site_A": 0.14, "Bader_charge_e": -0.08}, "emptiest_Si_site_before_it_was_emptied": {"neighbours_A": {"Ni": [2.26, 2.31, 2.31, 2.36, 2.39, 2.39], "Si": [2.65, 2.65]}, "next_atom_beyond_those_A": 3.16, "Voronoi_volume_A3": 12.3}, "nearest_atom_to_that_site_now_A": 2.24, "Ag_to_that_A": 5.39, "over_the_lowest_form_eV": {"r²SCAN": 0.07}}, {"form": "D", "Ag": {"neighbours_A": {"Ni": [2.44, 2.52, 2.53, 2.54, 2.55, 2.69], "Si": [2.59, 2.92, 3.03]}, "next_atom_beyond_those_A": 3.2, "Voronoi_volume_A3": 15.4, "from_the_nearest_Si_site_A": 0.25, "Bader_charge_e": -0.06}, "emptiest_Si_site_before_it_was_emptied": {"neighbours_A": {"Ni": [2.26, 2.31, 2.31, 2.36, 2.39, 2.39], "Si": [2.65, 2.65]}, "next_atom_beyond_those_A": 3.16, "Voronoi_volume_A3": 12.3}, "nearest_atom_to_that_site_now_A": 2.29, "Ag_to_that_A": 2.42, "over_the_lowest_form_eV": {"r²SCAN": 0.16}}], "main_hops": [{"hop": 1, "between_forms": ["D", "D"], "atoms_that_move_A": [["Ag", 2.21]], "Ag_at_the_top": {"neighbours_A": {"Ni": [2.37, 2.38, 2.87, 2.87, 2.92, 2.93, 3.02, 3.03], "Si": [2.62, 2.63, 2.89, 2.9]}, "next_atom_beyond_those_A": 3.71, "Voronoi_volume_A3": 16.0, "Bader_charge_e": -0.04}, "top_over_its_two_ends_eV": {"r²SCAN": [0.23, 0.23]}, "top_over_the_lowest_form_eV": {"r²SCAN": 0.38}}, {"hop": 2, "between_forms": ["A", "D"], "atoms_that_move_A": [["Si", 3.31]], "Si_at_the_top": {"neighbours_A": {"Ni": [2.17, 2.17, 2.19, 2.32], "Si": [2.29, 2.52]}, "next_atom_beyond_those_A": 2.82, "Voronoi_volume_A3": 12.5, "Bader_charge_e": 0.43}, "top_over_its_two_ends_eV": {"r²SCAN": [1.36, 1.2]}, "top_over_the_lowest_form_eV": {"r²SCAN": 1.36}}], "lowest_route_in_any_direction": {"hops_in_a_repeat": 14, "repeat_A": 3.35, "highest_hop": 2, "migration_barrier_eV": {"r²SCAN": 1.36, "PBEsol": 1.46, "RPBE": 1.24}}}], "at_the_boundary": [{"defect": "Ag in place of Si, with one Si vacancy", "searched": {"PET-MAD": {"starts": 89, "forms": 130, "paths": 1199}, "r²SCAN": {"forms": 37, "paths": 33, "further_tops_looked_at": 46}}, "forms": [{"form": "A", "Ag": {"height_A": 1.54, "neighbours_A": {"Ni": [2.54, 2.56, 2.56, 2.57, 2.6, 2.69], "Si": [2.57, 2.89, 2.9, 2.99, 3.03, 3.05, 3.15]}, "next_atom_beyond_those_A": 3.41, "Voronoi_volume_A3": 14.6, "from_the_nearest_Si_site_A": 0.46, "Bader_charge_e": -0.04}, "emptiest_Si_site_before_it_was_emptied": {"height_A": 1.96, "neighbours_A": {"Ni": [2.22, 2.24, 2.3, 2.34, 2.38, 2.52], "Si": [2.61, 2.69]}, "next_atom_beyond_those_A": 3.15, "Voronoi_volume_A3": 12.2}, "nearest_atom_to_that_site_now_A": 1.49, "Ag_to_that_A": 4.0, "over_the_lowest_form_eV": {"r²SCAN": 0.0}}, {"form": "B", "Ag": {"height_A": 1.89, "neighbours_A": {"Ni": [2.51, 2.51, 2.54, 2.57, 2.57, 2.6], "Si": [2.71, 2.72, 2.87, 2.95, 3.02, 3.12]}, "next_atom_beyond_those_A": 3.14, "Voronoi_volume_A3": 14.1, "from_the_nearest_Si_site_A": 0.72, "Bader_charge_e": -0.03}, "emptiest_Si_site_before_it_was_emptied": {"height_A": 3.84, "neighbours_A": {"Ni": [2.26, 2.29, 2.31, 2.36, 2.38, 2.38], "Si": [2.65, 2.69]}, "next_atom_beyond_those_A": 3.14, "Voronoi_volume_A3": 12.4}, "nearest_atom_to_that_site_now_A": 1.44, "Ag_to_that_A": 3.96, "host_atoms_well_off_their_sites": 1, "over_the_lowest_form_eV": {"r²SCAN": 0.35}}, {"form": "C", "Ag": {"height_A": 1.12, "neighbours_A": {"Ni": [2.49, 2.51, 2.52, 2.52, 2.66, 2.69], "Si": [2.59, 2.62]}, "next_atom_beyond_those_A": 3.03, "Voronoi_volume_A3": 14.9, "from_the_nearest_Si_site_A": 0.23, "Bader_charge_e": -0.09}, "emptiest_Si_site_before_it_was_emptied": {"height_A": 1.96, "neighbours_A": {"Ni": [2.22, 2.24, 2.3, 2.34, 2.38, 2.52], "Si": [2.61, 2.69]}, "next_atom_beyond_those_A": 3.15, "Voronoi_volume_A3": 12.2}, "nearest_atom_to_that_site_now_A": 2.13, "Ag_to_that_A": 2.98, "over_the_lowest_form_eV": {"r²SCAN": 0.38}}, {"form": "D", "Ag": {"height_A": 1.8, "neighbours_A": {"Ni": [2.43, 2.43, 2.48, 2.54, 2.6, 2.63], "Si": [2.65, 2.85, 2.88]}, "next_atom_beyond_those_A": 3.17, "Voronoi_volume_A3": 14.2, "from_the_nearest_Si_site_A": 0.26, "Bader_charge_e": -0.07}, "emptiest_Si_site_before_it_was_emptied": {"height_A": 0.95, "neighbours_A": {"Ni": [2.31, 2.32, 2.33, 2.34, 2.36, 2.38], "Si": [2.59, 2.61]}, "next_atom_beyond_those_A": 3.15, "Voronoi_volume_A3": 12.4}, "nearest_atom_to_that_site_now_A": 2.28, "Ag_to_that_A": 5.55, "over_the_lowest_form_eV": {"r²SCAN": 0.69}}, {"form": "E", "Ag": {"height_A": 2.56, "neighbours_A": {"Si": [2.55, 2.65, 2.81, 2.88], "Ni": [2.58, 2.66, 2.75, 2.86, 2.88, 3.16]}, "next_atom_beyond_those_A": 3.22, "Voronoi_volume_A3": 16.9, "from_the_nearest_Si_site_A": 1.67, "Bader_charge_e": -0.01}, "emptiest_Si_site_before_it_was_emptied": {"height_A": 3.84, "neighbours_A": {"Ni": [2.26, 2.29, 2.31, 2.36, 2.38, 2.38], "Si": [2.65, 2.69]}, "next_atom_beyond_those_A": 3.14, "Voronoi_volume_A3": 12.4}, "nearest_atom_to_that_site_now_A": 1.91, "Ag_to_that_A": 2.25, "host_atoms_well_off_their_sites": 1, "over_the_lowest_form_eV": {"r²SCAN": 0.77}}, {"form": "F", "Ag": {"height_A": 1.75, "neighbours_A": {"Ni": [2.43, 2.44, 2.5, 2.57, 2.6, 2.61], "Si": [2.64, 2.83, 2.9]}, "next_atom_beyond_those_A": 3.09, "Voronoi_volume_A3": 14.3, "from_the_nearest_Si_site_A": 0.3, "Bader_charge_e": -0.07}, "emptiest_Si_site_before_it_was_emptied": {"height_A": 0.95, "neighbours_A": {"Ni": [2.31, 2.32, 2.33, 2.34, 2.36, 2.38], "Si": [2.59, 2.61]}, "next_atom_beyond_those_A": 3.15, "Voronoi_volume_A3": 12.4}, "nearest_atom_to_that_site_now_A": 2.14, "Ag_to_that_A": 3.59, "over_the_lowest_form_eV": {"r²SCAN": 0.81}}, {"form": "G", "Ag": {"height_A": 1.73, "neighbours_A": {"Ni": [2.43, 2.43, 2.47, 2.55, 2.57, 2.77], "Si": [2.81, 2.94, 2.98]}, "next_atom_beyond_those_A": 3.05, "Voronoi_volume_A3": 15.3, "from_the_nearest_Si_site_A": 0.52, "Bader_charge_e": -0.02}, "emptiest_Si_site_before_it_was_emptied": {"height_A": 0.95, "neighbours_A": {"Ni": [2.31, 2.32, 2.33, 2.34, 2.36, 2.38], "Si": [2.59, 2.61]}, "next_atom_beyond_those_A": 3.15, "Voronoi_volume_A3": 12.4}, "nearest_atom_to_that_site_now_A": 2.28, "Ag_to_that_A": 2.65, "over_the_lowest_form_eV": {"r²SCAN": 0.84}}], "main_hops": [{"hop": 1, "between_forms": ["G", "C"], "atoms_that_move_A": [["Ag", 2.48]], "Ag_at_the_top": {"height_A": 1.44, "neighbours_A": {"Ni": [2.37, 2.41, 2.59, 2.59, 2.83], "Si": [2.55, 2.58]}, "next_atom_beyond_those_A": 3.03, "Voronoi_volume_A3": 16.3, "Bader_charge_e": -0.07}, "top_over_its_two_ends_eV": {"r²SCAN": [0.15, 0.61]}, "top_over_the_lowest_form_eV": {"r²SCAN": 0.99}}, {"hop": 2, "between_forms": ["one that isn't listed", "one that isn't listed"], "atoms_that_move_A": [["Si", 2.35]], "Si_at_the_top": {"height_A": 1.78, "neighbours_A": {"Ni": [2.15, 2.16]}, "next_atom_beyond_those_A": 2.45, "Voronoi_volume_A3": 14.5, "Bader_charge_e": 0.68}, "top_over_the_lowest_form_eV": {"r²SCAN": 1.43}}, {"hop": 3, "between_forms": ["one that isn't listed", "G"], "atoms_that_move_A": [["Si", 1.93]], "Si_at_the_top": {"height_A": 1.29, "neighbours_A": {"Ni": [2.2, 2.23, 2.24]}, "next_atom_beyond_those_A": 2.49, "Voronoi_volume_A3": 13.2, "Bader_charge_e": 0.47}, "top_over_the_lowest_form_eV": {"r²SCAN": 1.44}}, {"hop": 4, "between_forms": ["one that isn't listed", "D"], "atoms_that_move_A": [["Si", 2.35]], "Si_at_the_top": {"height_A": 1.27, "neighbours_A": {"Ni": [2.17, 2.19]}, "next_atom_beyond_those_A": 2.41, "Voronoi_volume_A3": 13.9, "Bader_charge_e": 0.6}, "top_over_the_lowest_form_eV": {"r²SCAN": 1.44}}, {"hop": 5, "between_forms": ["one that isn't listed", "one that isn't listed"], "atoms_that_move_A": [["Si", 2.31]], "Si_at_the_top": {"height_A": 4.12, "neighbours_A": {"Ni": [2.14, 2.14]}, "next_atom_beyond_those_A": 2.51, "Voronoi_volume_A3": 13.9, "Bader_charge_e": 0.64}, "top_over_the_lowest_form_eV": {"r²SCAN": 1.47}}, {"hop": 6, "between_forms": ["one that isn't listed", "one that isn't listed"], "atoms_that_move_A": [["Si", 1.99]], "Si_at_the_top": {"height_A": 1.32, "neighbours_A": {"Ni": [2.19, 2.24, 2.24, 2.46, 2.68], "Si": [2.45], "Ag": [2.66]}, "next_atom_beyond_those_A": 2.84, "Voronoi_volume_A3": 12.6, "Bader_charge_e": 0.48}, "top_over_the_lowest_form_eV": {"r²SCAN": 1.48}}, {"hop": 7, "between_forms": ["one that isn't listed", "one that isn't listed"], "atoms_that_move_A": [["Si", 2.96]], "Si_at_the_top": {"height_A": 1.39, "neighbours_A": {"Ni": [2.19, 2.2, 2.23, 2.49, 2.65], "Si": [2.41, 2.5]}, "next_atom_beyond_those_A": 2.76, "Voronoi_volume_A3": 13.2, "Bader_charge_e": 0.48}, "top_over_the_lowest_form_eV": {"r²SCAN": 1.5}}, {"hop": 8, "between_forms": ["F", "D"], "atoms_that_move_A": [["Si", 2.21]], "Si_at_the_top": {"height_A": 0.24, "neighbours_A": {"Ni": [2.13, 2.17]}, "next_atom_beyond_those_A": 2.45, "Voronoi_volume_A3": 14.5, "Bader_charge_e": 0.56}, "top_over_its_two_ends_eV": {"r²SCAN": [0.69, 0.81]}, "top_over_the_lowest_form_eV": {"r²SCAN": 1.5}}, {"hop": 9, "between_forms": ["E", "B"], "atoms_that_move_A": [["Si", 3.25], ["Ni", 1.31], ["Ag", 1.08]], "Ag_at_the_top": {"height_A": 2.08, "neighbours_A": {"Ni": [2.54, 2.57, 2.6, 2.72, 2.85, 2.86, 3.1], "Si": [2.72, 2.78, 2.82, 2.83, 2.88, 3.08, 3.29]}, "next_atom_beyond_those_A": 3.64, "Voronoi_volume_A3": 15.2, "Bader_charge_e": 0.02}, "top_over_its_two_ends_eV": {"r²SCAN": [0.79, 1.21]}, "top_over_the_lowest_form_eV": {"r²SCAN": 1.56}}], "lowest_route_along_[100]": {"hops_in_a_repeat": 17, "repeat_A": {"[100]": 5.11, "[01-1]": 0.0}, "highest_hop": 9, "migration_barrier_eV": {"r²SCAN": 1.56, "PBEsol": 1.6, "RPBE": 1.41}}, "lowest_route_along_[01-1]": {"hops_in_a_repeat": 38, "repeat_A": {"[100]": 0.0, "[01-1]": 6.5}, "highest_hop": 8, "migration_barrier_eV": {"r²SCAN": 1.5, "PBEsol": 1.68, "RPBE": 1.42}}}], "result": {"in the perfect crystal": {"migration_barrier_eV": {"r²SCAN": 1.36, "PBEsol": 1.46, "RPBE": 1.24}}, "along [100]": {"migration_barrier_eV": {"r²SCAN": 1.56, "PBEsol": 1.6, "RPBE": 1.41}}, "along [01-1]": {"migration_barrier_eV": {"r²SCAN": 1.5, "PBEsol": 1.68, "RPBE": 1.42}}, "segregation_energy_eV_negative_if_bound": {"r²SCAN": -0.45, "PBEsol": -0.51, "RPBE": -0.44}, "easiest_top_over_the_lowest_state_in_the_perfect_crystal_eV": {"r²SCAN": 1.05, "PBEsol": 1.08, "RPBE": 0.97}, "easiest_direction_less_the_perfect_crystal_eV": {"r²SCAN": 0.14, "PBEsol": 0.13, "RPBE": 0.17}, "agreement": "The methods agree on the sign. In r²SCAN, PBEsol and RPBE the migration barrier is higher along the boundary. They span 0.04 eV, or 24% of the largest.", "with_the_segregation_energy_counted": {"about": "That difference plus the segregation energy is the change in the activation energy of the flux that this defect carries, while it's dilute and in equilibrium with the perfect crystal. A strongly bound one soon fills its sites, and then gains less. Another defect may carry more.", "easiest_direction_less_the_perfect_crystal_eV": {"r²SCAN": -0.31, "PBEsol": -0.38, "RPBE": -0.27}, "agreement": "The methods agree on the sign. In r²SCAN, PBEsol and RPBE that flux has a lower activation energy along the boundary. They span 0.11 eV, or 29% of the largest."}, "log10_rates": {"about": "The common logarithm of (kT/h) exp(−E/kT), per second, with that migration barrier as E. The prefactor is assumed, and entropies and correlation are left out, so it may be off by a few powers of ten. It's for a defect that is already there.", "at_100_C": {"easiest direction": {"r²SCAN": -7.4, "PBEsol": -8.7, "RPBE": -6.2, "spread": 2.5}, "perfect crystal": {"r²SCAN": -5.5, "PBEsol": -6.8, "RPBE": -3.9, "spread": 2.9}}, "at_400_C": {"easiest direction": {"r²SCAN": 1.9, "PBEsol": 1.2, "RPBE": 2.6, "spread": 1.4}, "perfect crystal": {"r²SCAN": 3.0, "PBEsol": 2.2, "RPBE": 3.9, "spread": 1.7}}}}, "structures": {"of": "Ag in place of Si, with one Si vacancy, at the boundary, relaxed in r²SCAN", "cell_A": [[5.111, 6.4961, 0.0], [-5.111, 6.4961, 0.0], [0.0, 0.0, 28.746]], "boundary_at_z_A": 14.37, "symbols": "Ni Ni Ni Ni Ni Ni Ni Ni Si Si Si Si Si Si Si Si Si Si Si Si Si Si Si Si Ni Ni Ni Ni Ni Ni Ni Ni Ni Ni Ni Ni Ni Ni Ni Ni Ni Ni Ni Ni Ni Ni Ni Ni Ni Ni Ni Ni Ni Ni Ni Ni Ni Ni Ni Ni Ni Ni Ni Ni Ni Ni Ni Ni Ni Ni Ni Ni Ni Ni Ni Ni Ni Ni Ni Ni Ni Ni Ni Ni Ni Ni Ni Ni Ni Ni Ni Ni Ni Ni Ni Ni Si Si Si Si Si Si Si Si Si Si Si Si Si Si Si Si Si Si Si Si Si Si Si Si Si Si Si Si Si Si Si Si Si Si Si Si Si Si Si Si Si Si Si Si Si Si Si Si Si Si Si Si Si Si Si Si Si Si Si Si Si Si Ag", "lowest_form_A": [[1.28, 5.98, 0.0], [3.83, 2.73, 0.0], [3.83, 5.33, 0.0], [1.28, 2.09, 0.0], [1.28, 12.48, 0.0], [3.83, 9.23, 0.0], [3.83, 11.83, 0.0], [1.28, 8.58, 0.0], [4.71, 0.76, 0.95], [0.4, 4.01, 0.95], [2.26, 5.54, 1.96], [2.85, 2.29, 1.96], [4.82, 2.29, 26.79], [0.29, 5.54, 26.79], [2.96, 0.76, 27.8], [2.15, 4.01, 27.8], [4.71, 7.26, 0.95], [0.4, 10.51, 0.95], [2.26, 12.04, 1.96], [2.85, 8.79, 1.96], [4.82, 8.79, 26.79], [0.29, 12.04, 26.79], [2.96, 7.26, 27.8], [2.15, 10.51, 27.8], [1.22, 0.96, 2.7], [3.9, 4.21, 2.7], [3.8, 0.41, 3.08], [1.32, 3.66, 3.08], [3.89, 5.93, 5.61], [1.26, 2.69, 5.6], [3.81, 2.1, 5.94], [1.34, 5.35, 5.95], [1.27, 4.37, 8.49], [3.91, 1.11, 8.46], [1.34, 0.53, 8.81], [3.82, 3.78, 8.82], [1.31, 6.06, 11.36], [3.91, 2.8, 11.34], [3.8, 5.52, 11.75], [1.47, 2.1, 11.59], [3.86, 0.48, 14.41], [1.68, 3.74, 15.04], [1.32, 1.16, 14.4], [3.97, 4.42, 14.23], [3.81, 5.55, 16.97], [1.15, 2.23, 17.11], [1.24, 6.12, 17.46], [3.72, 2.83, 17.42], [1.21, 0.57, 19.94], [3.83, 3.82, 19.94], [1.29, 4.42, 20.26], [3.77, 1.17, 20.28], [3.86, 2.13, 22.8], [1.22, 5.38, 22.8], [3.78, 5.96, 23.14], [1.29, 2.71, 23.13], [3.86, 0.42, 25.67], [1.23, 3.67, 25.67], [1.33, 0.96, 26.05], [3.77, 4.22, 26.05], [1.22, 7.46, 2.7], [3.9, 10.71, 2.7], [3.8, 6.91, 3.08], [1.32, 10.16, 3.08], [3.88, 12.43, 5.61], [1.26, 9.19, 5.61], [3.81, 8.6, 5.96], [1.33, 11.85, 5.96], [1.26, 10.87, 8.49], [3.89, 7.62, 8.49], [1.34, 7.03, 8.79], [3.83, 10.28, 8.8], [1.27, 12.51, 11.3], [3.88, 9.23, 11.27], [3.78, 12.06, 11.68], [1.36, 8.76, 11.75], [3.87, 7.01, 14.39], [1.28, 10.25, 14.4], [1.29, 7.68, 14.39], [3.72, 10.92, 14.68], [3.87, 12.07, 17.06], [1.18, 8.8, 17.01], [1.3, 12.57, 17.46], [3.78, 9.33, 17.43], [1.22, 7.07, 19.96], [3.85, 10.32, 19.92], [1.28, 10.91, 20.24], [3.76, 7.65, 20.24], [3.86, 8.63, 22.79], [1.22, 11.88, 22.79], [3.78, 12.45, 23.14], [1.3, 9.21, 23.14], [3.87, 6.91, 25.67], [1.23, 10.16, 25.67], [1.33, 7.46, 26.05], [3.77, 10.71, 26.05], [0.36, 5.59, 3.86], [4.77, 2.34, 3.86], [2.94, 3.99, 4.81], [2.2, 0.74, 4.81], [4.77, 4.04, 6.74], [0.38, 0.81, 6.74], [2.95, 5.67, 7.7], [2.22, 2.42, 7.7], [4.76, 5.73, 9.63], [0.4, 2.49, 9.61], [2.2, 4.1, 10.62], [2.98, 0.84, 10.52], [4.87, 0.91, 12.46], [2.18, 5.66, 13.57], [2.9, 2.51, 13.44], [0.45, 5.69, 15.37], [4.64, 2.54, 15.32], [2.8, 1.01, 16.32], [4.74, 0.95, 18.2], [0.38, 4.15, 18.12], [2.15, 2.53, 19.13], [2.87, 5.74, 19.07], [0.33, 2.46, 21.04], [4.7, 5.71, 21.04], [2.17, 0.83, 22.02], [2.89, 4.08, 22.02], [0.35, 0.76, 23.94], [4.73, 4.01, 23.94], [2.89, 2.35, 24.88], [2.2, 5.6, 24.89], [0.35, 12.08, 3.86], [4.77, 8.84, 3.86], [2.94, 10.49, 4.81], [2.21, 7.24, 4.81], [4.78, 10.55, 6.73], [0.38, 7.3, 6.72], [2.95, 12.16, 7.7], [2.21, 8.92, 7.7], [4.81, 12.2, 9.65], [0.4, 8.97, 9.64], [2.27, 10.61, 10.57], [2.9, 7.36, 10.57], [0.34, 10.69, 12.42], [4.88, 7.46, 12.43], [2.21, 12.21, 13.45], [3.04, 9.05, 13.46], [0.4, 12.22, 15.33], [4.8, 9.02, 15.34], [2.78, 7.44, 16.3], [2.21, 10.72, 16.4], [4.71, 7.36, 18.16], [0.25, 10.66, 18.16], [2.15, 9.02, 19.12], [2.91, 12.28, 19.15], [0.35, 8.96, 21.06], [4.72, 12.2, 21.05], [2.18, 7.33, 22.02], [2.89, 10.57, 22.0], [0.35, 7.26, 23.94], [4.73, 10.51, 23.94], [2.9, 8.85, 24.89], [2.2, 12.09, 24.88], [0.34, 4.03, 12.84]], "top_of_the_easiest_route_A": [[1.28, 5.98, 0.0], [3.83, 2.73, 0.0], [3.83, 5.33, 0.0], [1.28, 2.09, 0.0], [1.28, 12.48, 0.0], [3.83, 9.23, 0.0], [3.83, 11.83, 0.0], [1.28, 8.58, 0.0], [4.71, 0.76, 0.95], [0.4, 4.01, 0.95], [2.26, 5.54, 1.96], [2.85, 2.29, 1.96], [4.82, 2.29, 26.79], [0.29, 5.54, 26.79], [2.96, 0.76, 27.8], [2.15, 4.01, 27.8], [4.71, 7.26, 0.95], [0.4, 10.51, 0.95], [2.26, 12.04, 1.96], [2.85, 8.79, 1.96], [4.82, 8.79, 26.79], [0.29, 12.04, 26.79], [2.96, 7.26, 27.8], [2.15, 10.51, 27.8], [1.22, 0.96, 2.69], [3.89, 4.21, 2.69], [3.79, 0.41, 3.08], [1.31, 3.66, 3.07], [3.87, 5.92, 5.6], [1.24, 2.67, 5.6], [3.79, 2.09, 5.93], [1.32, 5.34, 5.95], [1.25, 4.34, 8.48], [3.86, 1.08, 8.44], [1.3, 0.49, 8.77], [3.8, 3.73, 8.79], [1.28, 5.98, 11.3], [3.9, 2.71, 11.29], [3.79, 5.44, 11.74], [1.45, 2.08, 11.62], [3.74, 0.37, 14.38], [1.46, 3.64, 14.62], [1.3, 1.23, 14.23], [3.96, 4.31, 14.31], [3.95, 5.56, 17.11], [1.22, 2.31, 17.05], [1.32, 6.09, 17.44], [3.81, 2.81, 17.44], [1.24, 0.6, 19.99], [3.87, 3.83, 19.95], [1.32, 4.43, 20.26], [3.8, 1.18, 20.27], [3.88, 2.14, 22.8], [1.24, 5.39, 22.8], [3.8, 5.97, 23.14], [1.32, 2.73, 23.15], [3.87, 0.42, 25.67], [1.24, 3.67, 25.67], [1.34, 0.97, 26.06], [3.78, 4.22, 26.05], [1.22, 7.46, 2.7], [3.89, 10.7, 2.7], [3.8, 6.9, 3.07], [1.32, 10.16, 3.07], [3.86, 12.41, 5.6], [1.24, 9.17, 5.6], [3.79, 8.59, 5.95], [1.31, 11.83, 5.94], [1.23, 10.81, 8.47], [3.87, 7.58, 8.49], [1.3, 6.96, 8.76], [3.79, 10.24, 8.78], [1.17, 12.46, 11.38], [3.77, 9.14, 11.16], [3.65, 12.02, 11.56], [1.3, 8.64, 11.73], [3.96, 6.87, 14.33], [1.27, 9.95, 14.42], [1.31, 7.5, 14.37], [3.68, 10.77, 14.71], [3.86, 12.04, 17.03], [1.23, 8.75, 16.99], [1.36, 12.59, 17.55], [3.77, 9.35, 17.34], [1.25, 7.08, 19.94], [3.87, 10.32, 19.95], [1.32, 10.92, 20.25], [3.8, 7.68, 20.27], [3.88, 8.64, 22.8], [1.24, 11.89, 22.79], [3.8, 12.46, 23.15], [1.32, 9.22, 23.14], [3.87, 6.92, 25.67], [1.24, 10.16, 25.67], [1.34, 7.46, 26.05], [3.77, 10.71, 26.05], [0.35, 5.59, 3.86], [4.76, 2.34, 3.85], [2.92, 3.98, 4.8], [2.18, 0.72, 4.8], [4.75, 4.02, 6.72], [0.35, 0.79, 6.71], [2.94, 5.63, 7.7], [2.19, 2.39, 7.68], [4.76, 5.66, 9.63], [0.38, 2.46, 9.61], [2.21, 4.03, 10.6], [2.88, 0.79, 10.5], [4.82, 0.74, 12.45], [2.18, 5.57, 13.49], [3.0, 2.41, 13.39], [0.37, 5.6, 15.28], [4.66, 2.32, 15.31], [2.75, 0.94, 16.27], [2.35, 4.25, 16.44], [4.77, 0.9, 18.18], [0.31, 4.17, 18.18], [2.18, 2.53, 19.14], [2.94, 5.79, 19.14], [0.37, 2.48, 21.06], [4.75, 5.72, 21.05], [2.21, 0.85, 22.04], [2.92, 4.09, 22.02], [0.37, 0.78, 23.95], [4.75, 4.02, 23.94], [2.91, 2.35, 24.89], [2.21, 5.6, 24.89], [0.34, 12.08, 3.85], [4.76, 8.83, 3.86], [2.92, 10.47, 4.8], [2.19, 7.22, 4.8], [4.75, 10.53, 6.72], [0.35, 7.28, 6.7], [2.91, 12.12, 7.69], [2.18, 8.87, 7.69], [4.75, 12.16, 9.62], [0.38, 8.91, 9.6], [2.17, 10.56, 10.57], [2.86, 7.25, 10.52], [0.32, 10.55, 12.42], [4.82, 7.44, 12.36], [3.02, 8.94, 13.39], [1.15, 12.1, 14.13], [4.76, 8.87, 15.28], [2.87, 7.38, 16.24], [2.1, 10.78, 16.35], [4.78, 7.44, 18.17], [0.35, 10.65, 18.17], [2.2, 9.02, 19.1], [2.94, 12.28, 19.17], [0.38, 8.97, 21.05], [4.75, 12.22, 21.06], [2.2, 7.34, 22.02], [2.91, 10.58, 22.02], [0.37, 7.27, 23.94], [4.75, 10.52, 23.95], [2.9, 8.85, 24.89], [2.21, 12.1, 24.89], [0.14, 4.04, 12.62]]}, "run_times": ["search for forms and paths on the learned potential PET-MAD (159 atoms): 7,892 s on 16 vCPUs (AMD EPYC).", "r²SCAN relaxations of forms, paths and saddles in the DFT code, 34 runs (159 atoms): 10 to 248 s each on one H100.", "force constants on the learned potential PET-MAD, from which DFT's optimiser starts, 26 runs (159 atoms): 46 to 200 s each on 8 vCPUs (AMD EPYC, Intel Xeon).", "search for forms and paths on the learned potential PET-MAD, 17 runs (95 to 159 atoms): 3 to 2,180 s each on 8 vCPUs (AMD EPYC, Intel Xeon).", "r²SCAN single point, with a search for lower electronic states, in the DFT code, 16 runs (159 atoms): 45 to 61 s each on one H100.", "PBEsol stresses of the perfect crystal, for its lattice, in the DFT code (8 atoms): 54 s on 16 vCPUs (AMD EPYC).", "PBEsol single point, with a search for lower electronic states, in the DFT code, 4 runs (159 atoms): 24 to 42 s each on one H100.", "RPBE stresses of the perfect crystal, for its lattice, in the DFT code (8 atoms): 49 s on 16 vCPUs (AMD EPYC).", "RPBE single point, with a search for lower electronic states, in the DFT code, 5 runs (159 to 160 atoms): 20 to 27 s each on one H100.", "r²SCAN single point, with a search for lower electronic states, in the DFT code (160 atoms): 42 s on one H200.", "PBEsol single point, with a search for lower electronic states, in the DFT code (160 atoms): 29 s on one H200.", "r²SCAN relaxations of forms, paths and saddles in the DFT code, 21 runs (95 atoms): 202 to 735 s each on 8 vCPUs (AMD EPYC 9755).", "r²SCAN single point, with a search for lower electronic states, in the DFT code, 7 runs (95 to 96 atoms): 413 to 759 s each on 8 vCPUs (AMD EPYC, AMD EPYC 9755).", "PBEsol single point, with a search for lower electronic states, in the DFT code, 4 runs (95 to 96 atoms): 172 to 297 s each on 8 vCPUs (AMD EPYC, AMD EPYC 9755).", "RPBE single point, with a search for lower electronic states, in the DFT code, 4 runs (95 to 96 atoms): 156 to 339 s each on 8 vCPUs (AMD EPYC, AMD EPYC 9755)."]}